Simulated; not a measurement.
{"formula": "YBiFe6(BO3)8", "space_group": "P2", "property": "orbital make-up of the electronic states", "method": {"name": "r²SCAN+U (U = 2.5 eV on Fe), with Löwdin's projections of the states", "program": "our DFT code", "known_error": "In our tests on eleven compounds of Cr to Ni, VASP's U, which acts on other orbitals than our DFT code's, gave the d states 1 to 9 points more of the valence edge, in one made the lowest empty state another band's, and moved the d states' centre up by up to 0.4 eV and the anion's p down by up to 0.6 in the five where those were compared, while another choice of orbitals often changes a share by 10 to 60% of itself."}, "notes": ["Our DFT code projects the states on free atoms' orbitals, made orthogonal by Löwdin's method, and our own script averages over energy, so counts and shares are approximate.", "A shell's centre is the mean energy of the middle 80% of its filled states, over all its element's atoms, and its marks are the means around their 10% and 90% points. Its count includes its share of the bonds, so a formally empty shell has one too.", "What a shell has below the lowest energy that is counted, as in the 2s bands of N, O and F, is left out, so its count can be short.", "Energies are from the valence-band top, and states are counted down to −12 eV, or −17 for Bi 6s. A shell may have gaps between its marks, so its centre is a mean and needn't be a level. Weight in a distant band can pull a mark far out, and the centre too.", "The U lowers the filled states of the shell that it acts on and raises the empty ones, so these figures depend on its size.", "The shares of the highest filled and the lowest empty state are means over any states that are degenerate with them. Those within 0.3 eV can differ, since a flatter band nearby can outweigh that state.", "The rest of the states lies in shells that aren't named, such as most elements' outer s, or in no orbital, as between the atoms. Most metals' empty p shells aren't projected on, so their neighbours' counts and shares take in part of that weight.", "The d shell of Y is wide enough to take in part of the neighbours' states, so its weight in the filled states can be too high.", "These states are calculated without spin–orbit coupling, which would split Bi 6p.", "The remaining notes are on the crystal's structure and ground state.", "In our tests on oxides, the gap in r²SCAN with a U missed measured ones by 0.5 eV on average, and was about as often too wide as too narrow.", "r²SCAN+U can choose the wrong magnetic order, or give one to a crystal that really has none."], "structure": {"cell": {"a": 6.086, "b": 9.588, "c": 7.5, "beta": 112.95}, "sites": [["Y", "1a", 0, 0.0017, 0], ["Bi", "1b", 0, 0.5003, 0.5], ["Fe", "1a", 0, 0.4521, 0], ["Fe", "1b", 0, 0.9517, 0.5], ["Fe", "2e", 0.4491, 0.2744, 0.2734], ["Fe", "2e", 0.4528, 0.7767, 0.7756], ["B", "1c", 0.5, 0.0519, 0], ["B", "1c", 0.5, 0.5008, 0], ["B", "1d", 0.5, 0.0012, 0.5], ["B", "1d", 0.5, 0.5516, 0.5], ["B", "2e", 0.0513, 0.7284, 0.2234], ["B", "2e", 0.0503, 0.2226, 0.726], ["O", "1c", 0.5, 0.6446, 0], ["O", "1c", 0.5, 0.9086, 0], ["O", "1d", 0.5, 0.1448, 0.5], ["O", "1d", 0.5, 0.4088, 0.5], ["O", "2e", 0.0239, 0.0803, 0.7142], ["O", "2e", 0.0345, 0.5856, 0.2091], ["O", "2e", 0.0914, 0.2971, 0.2038], ["O", "2e", 0.0931, 0.7971, 0.7037], ["O", "2e", 0.204, 0.8066, 0.1692], ["O", "2e", 0.2091, 0.2949, 0.6723], ["O", "2e", 0.3558, 0.4287, 0.0711], ["O", "2e", 0.3569, 0.9297, 0.5727], ["O", "2e", 0.3659, 0.1176, 0.0858], ["O", "2e", 0.3745, 0.6201, 0.5908]], "relaxed_in": "r²SCAN+U (U = 2.5 eV on Fe)", "starting_structure": "a calculated one from the Materials Project"}, "values": {"filled_shells": {"Y 4d": {"electrons_per_atom": 1.0, "centre_eV": -3.53, "lower_mark_eV": -6.3, "upper_mark_eV": -1.5}, "Bi 6s": {"electrons_per_atom": 1.9, "centre_eV": -8.44, "lower_mark_eV": -10.0, "upper_mark_eV": -1.0}, "Bi 6p": {"electrons_per_atom": 1.2, "centre_eV": -4.19, "lower_mark_eV": -6.3, "upper_mark_eV": -1.9}, "Fe 3d": {"electrons_per_atom": 5.6, "centre_eV": -5.94, "lower_mark_eV": -7.6, "upper_mark_eV": -2.0}, "B 2p": {"electrons_per_atom": 1.0, "centre_eV": -4.91, "lower_mark_eV": -7.0, "upper_mark_eV": -2.5}, "O 2p": {"electrons_per_atom": 5.0, "centre_eV": -3.28, "lower_mark_eV": -6.8, "upper_mark_eV": -0.8}}, "shares_within_0.3_eV_of_the_valence_band_top_percent": {"O 2p": 85, "Fe 3d": 9, "Bi 6s": 3, "the rest": 2}, "shares_within_0.3_eV_of_the_conduction_band_bottom_percent": {"Fe 3d": 91, "O 2p": 6, "B 2p": 1, "Bi 6p": 1, "the rest": 1}, "shares_of_the_highest_filled_state_percent": {"O 2p": 85, "Fe 3d": 7, "Bi 6s": 6, "the rest": 2}, "shares_of_the_lowest_empty_state_percent": {"Fe 3d": 92, "O 2p": 3, "B 2p": 2, "Bi 6p": 1, "Y 4d": 1, "the rest": 2}}, "ground_state": {"method": "r²SCAN+U", "program": "our DFT code", "energy_above_hull_meV_per_atom": 15, "magnetic_order": "antiferromagnetic"}, "run_times": {"this_property": ["Our DFT code, r²SCAN+U single point with density of states (80 atoms, 36 k-points, 240-point k-mesh for the density of states, spin-polarised): 15 min on 16 vCPUs (AMD EPYC)."]}}